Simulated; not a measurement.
{"formula": "Sc4SiSe3", "space_group": "I4/mmm", "property": "Raman spectrum", "method": {"name": "harmonic modes at Γ, from force constants by perturbation theory in r²SCAN", "program": "The DFT code, with our own scripts for the modes and their symmetries", "known_error": "In our tests on 8 metals, half of 23 measured Raman lines were met within 2.1%, but three were 13 to 15% off."}, "notes": ["Only a few kinds of bond are examined in naming a mode's motion, so it may also stretch others.", "The lines' areas aren't calculated.", "The k-points can move a metal's low modes far: in our tests a denser mesh raised one by half in one metal, and made a large imaginary one real in another."], "caution": "Some of these results are doubtful; see the notes after them.", "values": {"lines_allowed_by_symmetry": 4, "strongest_line_cm-1": null, "strongest_line_percent_of_area": null, "strongest_line_efficiency_1e-9_per_cm_per_sr": null, "total_efficiency_1e-9_per_cm_per_sr": null, "lines": [{"frequency_cm-1": 108, "symmetry": "Eg", "kinetic_energy_and_motion": "Se 60%, Sc 40%"}, {"frequency_cm-1": 166, "symmetry": "B1g", "kinetic_energy_and_motion": "Se 100%"}, {"frequency_cm-1": 200, "symmetry": "A1g", "kinetic_energy_and_motion": "Sc 100%"}, {"frequency_cm-1": 237, "symmetry": "Eg", "kinetic_energy_and_motion": "Sc 60%, Se 40%; stretches Sc–Se"}], "optical_modes_by_where_symmetry_allows_them": {"Raman": "A1g + B1g + 2Eg", "infrared": "4A2u + 5Eu", "neither Raman nor infrared": "B2u"}}, "structure": {"cell": {"a": 5.449, "c": 11.011}, "sites": [["Sc", "4c", 0, 0.5, 0], ["Sc", "4e", 0, 0, 0.2375], ["Si", "2a", 0, 0, 0], ["Se", "2b", 0, 0, 0.5], ["Se", "4d", 0, 0.5, 0.25]], "relaxed_in": "r²SCAN", "starting_structure": "a calculated one from the Alexandria database"}, "ground_state": {"method": "r²SCAN", "program": "dft", "energy_above_hull_meV_per_atom": 3, "magnetic_order": "none"}, "notes_on_the_results": {"notes": ["In r²SCAN the crystal has no gap, so any laser would be in resonance.", "A separate calculation of its harmonic spectrum, by frozen waves, found no imaginary mode at its own wavevectors."]}, "run_times": {"this_property": ["r²SCAN DFPT Γ-point phonons with their ground state (8 atoms, 600 k-points): 11 min on 16 vCPUs (Intel Xeon)."]}}